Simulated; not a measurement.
{"material": "amorphous Si₀.₈Mg₀.₂O₁.₈ on InGaP₂", "family": "amorphous insulators on silicon, germanium and other cubic channels", "design": {"channel": "InGaP2", "host": "Si", "guest": "Mg", "share": 0.2, "nitrogen": 0}, "what": "one periodic stack of amorphous Si₀.₈Mg₀.₂O₁.₈ and InGaP₂(001), with two interfaces", "formula": "Ga24In24Mg11O111P40Si44", "method": "A stack is periodic, with two abrupt interfaces on InGaP₂(001), and has no native oxide, interlayer, hydrogen or fixed charge. Both of the channel's faces end in Ga and In. The insulator has just enough extra anions to take the electrons of the faces' cut bonds. The channel is an unstrained, ordered cell of eight atoms, and not a random alloy. The insulator was melted and quenched between the faces by the learned potential PET-MAD, with every mass set to 25 u, under restraints that keep the channel whole, its back bonds free of anions, the anions apart and the film unpolarised. Then r²SCAN relaxed it for up to about eight steps at one k-point, with the channel's inner planes held, and lined up the two sides by the potentials at their atoms. The insulator's edges are medians over 6 cells of the glass alone, which PET-MAD quenched and r²SCAN relaxed. They are from PBE0 with 1/ε∞ of exact exchange, in one snapshot of PET-MAD's zero-point and 300 K vibrations. The channel's edges are HSE06's at r²SCAN's lattice, with the valence edge raised as spin–orbit coupling raises r²SCAN's. The code is our DFT code, but for the channel's lattice and spin–orbit shift and the glass's ε∞, which are VASP's.", "check_against_measurements": {"summary": "This method failed its check, against internal photoemission from one group on 12 channels and photoemission from seven groups on silicon. Between channels, a change in the insulator's conduction edge over the channel's valence edge was 0.68 eV off (root mean square), where 0.5 was allowed and predicting no change gives 0.70. A change of insulator was 0.69 eV off for electrons, against 0.64, and 0.87 for holes, against 0.92. Without silica, both were about twice as far off as predicting no change. Against internal photoemission, the conduction edges of insulators other than silica lay 0.5 eV too low on silicon, on average, and 0.5 eV too high on germanium. Barriers for holes were 0.7 eV too high on average, and Al₂O₃'s and HfO₂'s on silicon 0.9 to 2.3 eV too high. Nine of the alloy channels weren't compared, SiGe among them. The channel's gap, which the barrier for electrons subtracts, is unchecked, as are the density, the permittivity and the bonds.", "properties": {}}, "caveats": ["The potential feels no long-range field, and it sets where the ions near the interface end up, and so the interface's dipole. Melting eight pairs again in r²SCAN moved their mean barriers by up to 0.7 eV, and the standard errors leave that out.", "A stack has a gap if r²SCAN gives it over 0.3 eV at its one k-point. The others are averaged in, and the mean is unsound if they are the majority.", "By our own rule, a cell is partly crystallised if its cations' strongest Bragg peak is over half a perfect crystal's. Glassy ones have 0.15 to 0.4 of it, and some lie between.", "The hybrid's gaps of these glasses can miss those of real films by about 2 eV either way. Silica's is 9.9 eV against a measured 8.9 (Afanas'ev and Stesmans, 2000)."], "this_stack": {"electron_barrier_ev": 3.502, "hole_barrier_ev": 3.463, "r2scan_gap_at_one_k_point_ev": 1.629}, "mean_of_all_stacks": {"electron_barrier_ev": 3.381, "hole_barrier_ev": 3.585, "percent_with_a_gap": 100.0}, "partly_crystallised": false, "strongest_bragg_peak_of_the_cations": 0.236, "mean_atom_of_the_channel_faces": {"bonds_to_insulator_anions": 2.0, "bonds_to_insulator_cations": 0.188, "bonds_along_the_face": 0.0, "share_with_under_four_bonds": 0.188}, "largest_force_left_ev_angstrom": 0.035, "quench_ps": 13.8, "structure_from_learned_potential": {"lattice_angstrom": [[11.355, 0.0, 0.0], [0.0, 11.355, 0.0], [0.0, 0.0, 34.055]], "sites_fractional": [["Ga", 0.9641, 0.971, 0.4021], ["In", 0.2675, 0.2722, 0.4141], ["Ga", 0.0091, 0.5164, 0.4114], ["In", 0.2594, 0.7432, 0.4243], ["Ga", 0.4948, 0.0261, 0.4077], ["In", 0.7327, 0.2046, 0.4379], ["Ga", 0.4759, 0.4729, 0.4033], ["In", 0.7345, 0.7523, 0.416], ["P", 0.1128, 0.3784, 0.3732], ["P", 0.3797, 0.1435, 0.3681], ["P", 0.1204, 0.864, 0.3775], ["P", 0.3875, 0.6357, 0.3732], ["P", 0.631, 0.3608, 0.3794], ["P", 0.8758, 0.1372, 0.3782], ["P", 0.6069, 0.8793, 0.3732], ["P", 0.8785, 0.6342, 0.375], ["Ga", 1.0, 0.2519, 0.3335], ["In", 0.2484, 0.9999, 0.3338], ["Ga", 0.9988, 0.7491, 0.3328], ["In", 0.2505, 0.5029, 0.3329], ["Ga", 0.5088, 0.2585, 0.3322], ["In", 0.7488, 0.0028, 0.3336], ["Ga", 0.5024, 0.7529, 0.3314], ["In", 0.7478, 0.4962, 0.3349], ["P", 0.1144, 0.125, 0.2917], ["P", 0.3856, 0.375, 0.2917], ["P", 0.1144, 0.625, 0.2917], ["P", 0.3856, 0.875, 0.2917], ["P", 0.6144, 0.125, 0.2917], ["P", 0.8856, 0.375, 0.2917], ["P", 0.6144, 0.625, 0.2917], ["P", 0.8856, 0.875, 0.2917], ["Ga", 0.0, 0.0, 0.2501], ["In", 0.25, 0.25, 0.2501], ["Ga", 0.0, 0.5, 0.2501], ["In", 0.25, 0.75, 0.2501], ["Ga", 0.5, 0.0, 0.2501], ["In", 0.75, 0.25, 0.2501], ["Ga", 0.5, 0.5, 0.2501], ["In", 0.75, 0.75, 0.2501], ["P", 0.1144, 0.375, 0.2084], ["P", 0.3856, 0.125, 0.2084], ["P", 0.1144, 0.875, 0.2084], ["P", 0.3856, 0.625, 0.2084], ["P", 0.6144, 0.375, 0.2084], ["P", 0.8856, 0.125, 0.2084], ["P", 0.6144, 0.875, 0.2084], ["P", 0.8856, 0.625, 0.2084], ["Ga", 0.0, 0.25, 0.1667], ["In", 0.25, 0.0, 0.1667], ["Ga", 0.0, 0.75, 0.1667], ["In", 0.25, 0.5, 0.1667], ["Ga", 0.5, 0.25, 0.1667], ["In", 0.75, 0.0, 0.1667], ["Ga", 0.5, 0.75, 0.1667], ["In", 0.75, 0.5, 0.1667], ["P", 0.1144, 0.125, 0.125], ["P", 0.3856, 0.375, 0.125], ["P", 0.1144, 0.625, 0.125], ["P", 0.3856, 0.875, 0.125], ["P", 0.6144, 0.125, 0.125], ["P", 0.8856, 0.375, 0.125], ["P", 0.6144, 0.625, 0.125], ["P", 0.8856, 0.875, 0.125], ["Ga", 0.0014, 0.9996, 0.0852], ["In", 0.2555, 0.2477, 0.0817], ["Ga", 0.9996, 0.4993, 0.0822], ["In", 0.2586, 0.7393, 0.0829], ["Ga", 0.5093, 0.995, 0.0851], ["In", 0.7631, 0.2402, 0.0825], ["Ga", 0.5029, 0.4972, 0.0854], ["In", 0.7611, 0.745, 0.0815], ["P", 0.1084, 0.3644, 0.0411], ["P", 0.4076, 0.1272, 0.0401], ["P", 0.1274, 0.8844, 0.0448], ["P", 0.3835, 0.6004, 0.0418], ["P", 0.6326, 0.3856, 0.0466], ["P", 0.8858, 0.1016, 0.0411], ["P", 0.6272, 0.8807, 0.0437], ["P", 0.8996, 0.6249, 0.0343], ["Ga", 0.0024, 0.2224, 0.0012], ["In", 0.2946, 0.9689, 0.0062], ["Ga", 0.0468, 0.7477, 0.0011], ["In", 0.2096, 0.5045, 0.9963], ["Ga", 0.5407, 0.2539, 0.0051], ["In", 0.7431, 0.9989, 0.9881], ["Ga", 0.5133, 0.7342, 0.0132], ["In", 0.7307, 0.5184, 0.9962], ["O", 0.3294, 0.7712, 0.5466], ["O", 0.7161, 0.1155, 0.7236], ["O", 0.1768, 0.4419, 0.4959], ["O", 0.877, 0.6535, 0.5815], ["O", 0.6727, 0.1851, 0.9801], ["Si", 0.7068, 0.3361, 0.8226], ["O", 0.145, 0.1112, 0.6681], ["O", 0.1412, 0.7477, 0.8698], ["O", 0.0342, 0.6001, 0.7752], ["O", 0.105, 0.5294, 0.944], ["O", 0.2132, 0.71, 0.6816], ["O", 0.561, 0.3409, 0.8267], ["O", 0.4127, 0.2259, 0.5596], ["Si", 0.3312, 0.9573, 0.61], ["Si", 0.1546, 0.528, 0.7792], ["O", 0.3475, 0.3009, 0.7676], ["O", 0.2643, 0.6197, 0.6138], ["O", 0.9183, 0.4529, 0.4491], ["O", 0.7778, 0.1865, 0.913], ["Si", 0.9167, 0.7464, 0.6164], ["O", 0.3972, 0.7788, 0.7208], ["Mg", 0.728, 0.116, 0.8669], ["O", 0.2347, 0.5964, 0.8131], ["O", 0.3547, 0.0308, 0.6501], ["Si", 0.0606, 0.8542, 0.8506], ["Mg", 0.5514, 0.6688, 0.7969], ["O", 0.2046, 0.1818, 0.8167], ["O", 0.8818, 0.4918, 0.526], ["O", 0.3978, 0.4475, 0.587], ["Si", 0.0334, 0.4686, 0.908], ["Si", 0.9276, 0.8603, 0.9297], ["Si", 0.5246, 0.8443, 0.7322], ["O", 0.6663, 0.483, 0.6724], ["Si", 0.5942, 0.8121, 0.4946], ["O", 0.7019, 0.9057, 0.4941], ["O", 0.1208, 0.1798, 0.9664], ["Si", 0.7559, 0.4806, 0.9013], ["O", 0.4808, 0.5638, 0.837], ["O", 0.3175, 0.6313, 0.4691], ["O", 0.4652, 0.4256, 0.8953], ["O", 0.4578, 0.2019, 0.9011], ["Si", 0.261, 0.0464, 0.6856], ["O", 0.2133, 0.5111, 0.7349], ["Si", 0.9829, 0.9318, 0.555], ["O", 0.8652, 0.8872, 0.4372], ["Si", 0.4571, 0.0689, 0.8857], ["Si", 0.8909, 0.3975, 0.4906], ["O", 0.5774, 0.312, 0.6111], ["Si", 0.8818, 0.5161, 0.5731], ["O", 0.9981, 0.4551, 0.5941], ["O", 0.0931, 0.5227, 0.8683], ["O", 0.14, 0.6682, 0.5153], ["Si", 0.0533, 0.2076, 0.6845], ["O", 0.4786, 0.6676, 0.5974], ["Si", 0.7677, 0.2611, 0.9511], ["O", 0.5901, 0.1013, 0.4409], ["O", 0.8422, 0.0844, 0.4763], ["O", 0.515, 0.2286, 0.7101], ["O", 0.5763, 0.0291, 0.864], ["O", 0.5032, 0.7671, 0.912], ["O", 0.3601, 0.0464, 0.8501], ["O", 0.9954, 0.303, 0.5066], ["O", 0.5932, 0.3669, 0.5447], ["Mg", 0.674, 0.7342, 0.9316], ["O", 0.8351, 0.7459, 0.6531], ["O", 0.4148, 0.9883, 0.9227], ["O", 0.7822, 0.2316, 0.5691], ["Si", 0.1544, 0.2395, 0.9247], ["O", 0.3122, 0.128, 0.7201], ["Si", 0.4643, 0.4255, 0.8453], ["Si", 0.2026, 0.4146, 0.7002], ["Si", 0.693, 0.3362, 0.5789], ["O", 0.055, 0.7112, 0.6247], ["O", 0.9212, 0.8733, 0.5928], ["Si", 0.793, 0.4594, 0.6915], ["Si", 0.3051, 0.1437, 0.5446], ["O", 0.0116, 0.8094, 0.8095], ["O", 0.8882, 0.9776, 0.9531], ["O", 0.1856, 0.1363, 0.8932], ["O", 0.0519, 0.8095, 0.9498], ["Mg", 0.5371, 0.3733, 0.6656], ["O", 0.1669, 0.2276, 0.4606], ["Si", 0.3536, 0.953, 0.478], ["Si", 0.0159, 0.4234, 0.64], ["O", 0.9239, 0.8948, 0.5128], ["O", 0.1164, 0.8781, 0.5497], ["O", 0.3403, 0.0688, 0.5053], ["Si", 0.0339, 0.7447, 0.7671], ["Si", 0.2183, 0.0835, 0.8505], ["Mg", 0.8058, 0.7436, 0.7082], ["O", 0.2383, 0.8642, 0.4842], ["O", 0.5695, 0.7664, 0.5388], ["O", 0.1454, 0.3922, 0.7943], ["O", 0.413, 0.8436, 0.9804], ["O", 0.1169, 0.3045, 0.7124], ["O", 0.1435, 0.4596, 0.6592], ["Si", 0.4903, 0.8782, 0.9403], ["O", 0.9104, 0.482, 0.6647], ["Si", 0.3784, 0.251, 0.7251], ["Si", 0.8062, 0.1842, 0.6949], ["O", 0.4466, 0.5289, 0.6581], ["Si", 0.1396, 0.3027, 0.4989], ["O", 0.781, 0.3077, 0.4866], ["O", 0.0522, 0.326, 0.9083], ["Mg", 0.5581, 0.6071, 0.6965], ["Si", 0.4155, 0.3202, 0.9237], ["Si", 0.4816, 0.3409, 0.5738], ["Si", 0.2566, 0.3088, 0.8042], ["Si", 0.1995, 0.6153, 0.859], ["O", 0.1981, 0.2346, 0.5361], ["Mg", 0.4784, 0.609, 0.8938], ["O", 0.9452, 0.785, 0.735], ["O", 0.9636, 0.0727, 0.5608], ["O", 0.3331, 0.3509, 0.6933], ["O", 0.6644, 0.5865, 0.9025], ["O", 0.334, 0.3684, 0.8386], ["O", 0.5735, 0.5491, 0.7508], ["Si", 0.2538, 0.7931, 0.7175], ["Si", 0.1918, 0.5773, 0.4816], ["Si", 0.396, 0.5652, 0.616], ["O", 0.7522, 0.2053, 0.8222], ["Si", 0.7111, 0.543, 0.7671], ["O", 0.7997, 0.5571, 0.7273], ["Si", 0.2036, 0.7923, 0.5257], ["O", 0.5238, 0.8404, 0.7807], ["Si", 0.458, 0.7765, 0.5681], ["O", 0.0088, 0.2765, 0.6434], ["O", 0.7973, 0.3242, 0.7056], ["O", 0.6247, 0.7638, 0.7116], ["Si", 0.1909, 0.7241, 0.6352], ["O", 0.3533, 0.9668, 0.4308], ["O", 0.4663, 0.336, 0.9669], ["O", 0.5304, 0.979, 0.715], ["O", 0.7438, 0.4136, 0.7847], ["O", 0.38, 0.3972, 0.4345], ["O", 0.6184, 0.6562, 0.9815], ["O", 0.1947, 0.684, 0.9906], ["O", 0.2405, 0.8527, 0.621], ["O", 0.7167, 0.4, 0.9425], ["O", 0.883, 0.2977, 0.976], ["O", 0.2967, 0.6174, 0.8935], ["O", 0.2749, 0.0501, 0.5787], ["Mg", 0.1748, 0.6928, 0.9318], ["O", 0.6288, 0.7127, 0.4627], ["O", 0.5338, 0.113, 0.7764], ["O", 0.4521, 0.9014, 0.5921], ["Mg", 0.8738, 0.1782, 0.5231], ["O", 0.6248, 0.9122, 0.9499], ["O", 0.7833, 0.1573, 0.6501], ["Mg", 0.5103, 0.9873, 0.8107], ["O", 0.144, 0.9679, 0.8415], ["O", 0.7509, 0.4039, 0.8624], ["Si", 0.8316, 0.9446, 0.4812], ["O", 0.2235, 0.927, 0.706], ["O", 0.9641, 0.8917, 0.8833], ["O", 0.1161, 0.6048, 0.4403], ["O", 0.8956, 0.5049, 0.9101], ["O", 0.721, 0.6509, 0.7962], ["Mg", 0.8869, 0.1511, 0.6074], ["O", 0.7657, 0.4515, 0.5914], ["O", 0.4747, 0.8851, 0.4859], ["O", 0.9435, 0.148, 0.7058], ["O", 0.8355, 0.7574, 0.9329], ["O", 0.2731, 0.3214, 0.9288], ["Si", 0.5779, 0.1053, 0.7328], ["O", 0.1767, 0.7659, 0.7561]]}, "structure_after_r2scan": {"lattice_angstrom": [[11.355, 0.0, 0.0], [0.0, 11.355, 0.0], [0.0, 0.0, 34.055]], "sites_fractional": [["Ga", 0.9603, 0.9677, 0.4045], ["In", 0.2631, 0.2701, 0.4149], ["Ga", 0.0053, 0.5135, 0.4122], ["In", 0.2588, 0.7396, 0.4248], ["Ga", 0.4926, 0.0185, 0.4083], ["In", 0.7283, 0.1999, 0.4379], ["Ga", 0.472, 0.4705, 0.405], ["In", 0.7307, 0.748, 0.4179], ["P", 0.1097, 0.3766, 0.3735], ["P", 0.3776, 0.1397, 0.3694], ["P", 0.1162, 0.8609, 0.3786], ["P", 0.3871, 0.6341, 0.3739], ["P", 0.6271, 0.3584, 0.3804], ["P", 0.8756, 0.1351, 0.3794], ["P", 0.6063, 0.875, 0.3736], ["P", 0.8759, 0.6328, 0.3757], ["Ga", 0.9986, 0.2496, 0.3335], ["In", 0.2451, 0.9968, 0.3346], ["Ga", 0.9969, 0.7479, 0.3331], ["In", 0.2493, 0.5015, 0.3335], ["Ga", 0.506, 0.2562, 0.3329], ["In", 0.7485, 0.0015, 0.3343], ["Ga", 0.501, 0.7509, 0.3313], ["In", 0.7455, 0.4937, 0.3355], ["P", 0.1144, 0.125, 0.2917], ["P", 0.3856, 0.375, 0.2917], ["P", 0.1144, 0.625, 0.2917], ["P", 0.3856, 0.875, 0.2917], ["P", 0.6144, 0.125, 0.2917], ["P", 0.8856, 0.375, 0.2917], ["P", 0.6144, 0.625, 0.2917], ["P", 0.8856, 0.875, 0.2917], ["Ga", 0.0, 0.0, 0.2501], ["In", 0.25, 0.25, 0.2501], ["Ga", 0.0, 0.5, 0.2501], ["In", 0.25, 0.75, 0.2501], ["Ga", 0.5, 0.0, 0.2501], ["In", 0.75, 0.25, 0.2501], ["Ga", 0.5, 0.5, 0.2501], ["In", 0.75, 0.75, 0.2501], ["P", 0.1144, 0.375, 0.2084], ["P", 0.3856, 0.125, 0.2084], ["P", 0.1144, 0.875, 0.2084], ["P", 0.3856, 0.625, 0.2084], ["P", 0.6144, 0.375, 0.2084], ["P", 0.8856, 0.125, 0.2084], ["P", 0.6144, 0.875, 0.2084], ["P", 0.8856, 0.625, 0.2084], ["Ga", 0.0, 0.25, 0.1667], ["In", 0.25, 0.0, 0.1667], ["Ga", 0.0, 0.75, 0.1667], ["In", 0.25, 0.5, 0.1667], ["Ga", 0.5, 0.25, 0.1667], ["In", 0.75, 0.0, 0.1667], ["Ga", 0.5, 0.75, 0.1667], ["In", 0.75, 0.5, 0.1667], ["P", 0.1144, 0.125, 0.125], ["P", 0.3856, 0.375, 0.125], ["P", 0.1144, 0.625, 0.125], ["P", 0.3856, 0.875, 0.125], ["P", 0.6144, 0.125, 0.125], ["P", 0.8856, 0.375, 0.125], ["P", 0.6144, 0.625, 0.125], ["P", 0.8856, 0.875, 0.125], ["Ga", 0.9996, 0.0007, 0.0847], ["In", 0.2538, 0.2474, 0.0817], ["Ga", 0.9991, 0.4989, 0.082], ["In", 0.2584, 0.7392, 0.0828], ["Ga", 0.5075, 0.9956, 0.0849], ["In", 0.7611, 0.2408, 0.0825], ["Ga", 0.5012, 0.498, 0.0851], ["In", 0.7603, 0.7448, 0.0813], ["P", 0.1043, 0.362, 0.0411], ["P", 0.4022, 0.1246, 0.0401], ["P", 0.1249, 0.8827, 0.0445], ["P", 0.3777, 0.5963, 0.0413], ["P", 0.63, 0.3855, 0.0464], ["P", 0.8776, 0.0979, 0.041], ["P", 0.623, 0.8778, 0.0437], ["P", 0.8968, 0.623, 0.0344], ["Ga", 0.9898, 0.2248, 0.0025], ["In", 0.2896, 0.9668, 0.0049], ["Ga", 0.044, 0.7448, 0.0014], ["In", 0.2018, 0.4993, 0.9946], ["Ga", 0.5311, 0.2555, 0.006], ["In", 0.7308, 0.9959, 0.9876], ["Ga", 0.5097, 0.7288, 0.0137], ["In", 0.7302, 0.5155, 0.9954], ["O", 0.3215, 0.7648, 0.5475], ["O", 0.6947, 0.1059, 0.725], ["O", 0.1751, 0.436, 0.4966], ["O", 0.8624, 0.6472, 0.5824], ["O", 0.6602, 0.1831, 0.9805], ["Si", 0.6821, 0.3204, 0.8232], ["O", 0.124, 0.1037, 0.6675], ["O", 0.1249, 0.7379, 0.8699], ["O", 0.0124, 0.5911, 0.7768], ["O", 0.0854, 0.5231, 0.9443], ["O", 0.2004, 0.6973, 0.6819], ["O", 0.5369, 0.3269, 0.8281], ["O", 0.4021, 0.2132, 0.5596], ["Si", 0.3182, 0.9448, 0.6102], ["Si", 0.1331, 0.5184, 0.7797], ["O", 0.3251, 0.2894, 0.7681], ["O", 0.2481, 0.6069, 0.6138], ["O", 0.9131, 0.4514, 0.4499], ["O", 0.7754, 0.1792, 0.9156], ["Si", 0.9029, 0.7392, 0.6172], ["O", 0.3729, 0.7753, 0.7241], ["Mg", 0.7157, 0.1067, 0.8707], ["O", 0.2162, 0.5879, 0.8125], ["O", 0.3341, 0.0219, 0.6501], ["Si", 0.0455, 0.8458, 0.8512], ["Mg", 0.5322, 0.6575, 0.7971], ["O", 0.1843, 0.1721, 0.8178], ["O", 0.8683, 0.488, 0.5263], ["O", 0.3811, 0.4346, 0.5864], ["Si", 0.0166, 0.461, 0.9078], ["Si", 0.9162, 0.8525, 0.9304], ["Si", 0.5035, 0.8348, 0.7335], ["O", 0.6466, 0.4655, 0.6738], ["Si", 0.5887, 0.807, 0.4969], ["O", 0.6956, 0.9016, 0.4965], ["O", 0.1035, 0.1761, 0.9671], ["Si", 0.7382, 0.4711, 0.9002], ["O", 0.4612, 0.5527, 0.8372], ["O", 0.3157, 0.6268, 0.4699], ["O", 0.4463, 0.4171, 0.896], ["O", 0.4453, 0.1932, 0.9053], ["Si", 0.2383, 0.0364, 0.685], ["O", 0.1897, 0.5, 0.7354], ["Si", 0.974, 0.9243, 0.5561], ["O", 0.8585, 0.8833, 0.4386], ["Si", 0.4418, 0.0625, 0.8877], ["Si", 0.8836, 0.3943, 0.4909], ["O", 0.5633, 0.3027, 0.6103], ["Si", 0.865, 0.5102, 0.5734], ["O", 0.978, 0.4455, 0.5949], ["O", 0.0769, 0.514, 0.8681], ["O", 0.1351, 0.661, 0.5154], ["Si", 0.0304, 0.1962, 0.685], ["O", 0.4647, 0.6526, 0.5975], ["Si", 0.7566, 0.2589, 0.9524], ["O", 0.5886, 0.0926, 0.4416], ["O", 0.8375, 0.0793, 0.4776], ["O", 0.4915, 0.2169, 0.7101], ["O", 0.5617, 0.0216, 0.8666], ["O", 0.4898, 0.7584, 0.9129], ["O", 0.3457, 0.0438, 0.8519], ["O", 0.9889, 0.3023, 0.5079], ["O", 0.5784, 0.3583, 0.5438], ["Mg", 0.6636, 0.7271, 0.9305], ["O", 0.8198, 0.7403, 0.6537], ["O", 0.3987, 0.9789, 0.924], ["O", 0.7702, 0.2267, 0.5695], ["Si", 0.1378, 0.2325, 0.9252], ["O", 0.2893, 0.1149, 0.7205], ["Si", 0.4425, 0.4152, 0.8461], ["Si", 0.1784, 0.4025, 0.701], ["Si", 0.6781, 0.3299, 0.5781], ["O", 0.0398, 0.7006, 0.6261], ["O", 0.9122, 0.8664, 0.5941], ["Si", 0.7737, 0.4452, 0.6928], ["Si", 0.2949, 0.1325, 0.5437], ["O", 0.9924, 0.802, 0.8105], ["O", 0.8761, 0.9689, 0.954], ["O", 0.1702, 0.1277, 0.8945], ["O", 0.0417, 0.8049, 0.9502], ["Mg", 0.5178, 0.3578, 0.6651], ["O", 0.1553, 0.2254, 0.4599], ["Si", 0.3484, 0.9445, 0.4784], ["Si", 0.9935, 0.4126, 0.6407], ["O", 0.9164, 0.8869, 0.5139], ["O", 0.1071, 0.8698, 0.5506], ["O", 0.3315, 0.0644, 0.5034], ["Si", 0.0101, 0.7354, 0.7681], ["Si", 0.2028, 0.0755, 0.8518], ["Mg", 0.7831, 0.7327, 0.7081], ["O", 0.2319, 0.8583, 0.4852], ["O", 0.5627, 0.7588, 0.5409], ["O", 0.1241, 0.383, 0.7952], ["O", 0.4092, 0.8382, 0.982], ["O", 0.091, 0.2937, 0.7135], ["O", 0.121, 0.4481, 0.6598], ["Si", 0.4798, 0.8708, 0.9406], ["O", 0.8885, 0.4722, 0.6655], ["Si", 0.3548, 0.2385, 0.7256], ["Si", 0.786, 0.1713, 0.6958], ["O", 0.428, 0.5138, 0.658], ["Si", 0.1324, 0.2982, 0.4991], ["O", 0.7758, 0.3023, 0.4868], ["O", 0.0367, 0.3187, 0.9082], ["Mg", 0.5391, 0.5913, 0.697], ["Si", 0.3995, 0.3139, 0.9257], ["Si", 0.4676, 0.3305, 0.5729], ["Si", 0.235, 0.2991, 0.8049], ["Si", 0.1834, 0.6058, 0.8587], ["O", 0.1882, 0.2242, 0.5357], ["Mg", 0.4631, 0.6011, 0.8937], ["O", 0.9168, 0.7755, 0.7375], ["O", 0.9516, 0.065, 0.5621], ["O", 0.3076, 0.3377, 0.6939], ["O", 0.6489, 0.579, 0.9015], ["O", 0.312, 0.3588, 0.8395], ["O", 0.5521, 0.5365, 0.7517], ["Si", 0.2308, 0.7848, 0.7177], ["Si", 0.1901, 0.5714, 0.4817], ["Si", 0.3794, 0.5517, 0.6156], ["O", 0.7275, 0.1897, 0.824], ["Si", 0.6891, 0.5269, 0.7682], ["O", 0.7776, 0.5434, 0.7285], ["Si", 0.196, 0.7857, 0.5263], ["O", 0.5098, 0.8321, 0.782], ["Si", 0.4493, 0.7658, 0.5696], ["O", 0.984, 0.2662, 0.6444], ["O", 0.7837, 0.311, 0.7073], ["O", 0.6005, 0.7509, 0.7124], ["Si", 0.1765, 0.7122, 0.6354], ["O", 0.3525, 0.9505, 0.4309], ["O", 0.4484, 0.3363, 0.9689], ["O", 0.5108, 0.9685, 0.7157], ["O", 0.718, 0.3956, 0.7847], ["O", 0.3756, 0.3933, 0.4357], ["O", 0.6154, 0.652, 0.9819], ["O", 0.1892, 0.6782, 0.9887], ["O", 0.2268, 0.8403, 0.6211], ["O", 0.7011, 0.3941, 0.9421], ["O", 0.8671, 0.303, 0.9789], ["O", 0.2809, 0.608, 0.8931], ["O", 0.2675, 0.0349, 0.5769], ["Mg", 0.1594, 0.6864, 0.9307], ["O", 0.623, 0.7096, 0.4643], ["O", 0.5098, 0.1053, 0.7766], ["O", 0.4421, 0.8875, 0.5954], ["Mg", 0.8673, 0.1753, 0.5239], ["O", 0.6145, 0.9078, 0.9485], ["O", 0.7606, 0.1464, 0.651], ["Mg", 0.4996, 0.9816, 0.8124], ["O", 0.133, 0.9568, 0.8429], ["O", 0.728, 0.3899, 0.8626], ["Si", 0.8248, 0.9399, 0.4826], ["O", 0.1969, 0.9161, 0.704], ["O", 0.9507, 0.8851, 0.8841], ["O", 0.1156, 0.5989, 0.4404], ["O", 0.8781, 0.4945, 0.9086], ["O", 0.7009, 0.6319, 0.7983], ["Mg", 0.8656, 0.1383, 0.6083], ["O", 0.7465, 0.4477, 0.5907], ["O", 0.4696, 0.8814, 0.489], ["O", 0.9226, 0.1313, 0.706], ["O", 0.8257, 0.7477, 0.9334], ["O", 0.257, 0.3139, 0.93], ["Si", 0.556, 0.0957, 0.7333], ["O", 0.1512, 0.7575, 0.7556]]}, "definitions": "The barrier for holes is the channel's valence edge less the insulator's, and that for electrons is the insulator's conduction edge less the channel's. By our own rule, the glass's valence edge passes over one filled level for every 20 anions, which in oxides usually puts it 0.2 to 0.7 eV under the highest, and with nitrogen can put it further. Its conduction edge passes over up to as many empty levels that are spread over fewer than ten atoms.", "run_times": ["r²SCAN and HSE06 on the channel's crystal in our DFT code (8 atoms): 85 s on 16 vCPUs (Intel Xeon).", "melt, quench and vibrations of the glass with PET-MAD, 6 runs (112 atoms): 4,597 to 8,632 s each on 4 vCPUs (AMD EPYC).", "r²SCAN relaxation of the glass in our DFT code, 6 runs (112 atoms): 106 to 1,488 s each on 16 vCPUs (AMD EPYC, Intel Xeon).", "levels of the glass in our DFT code, once with HSE06 and twice with dielectric-dependent PBE0, 6 runs (112 atoms): 199 to 477 s each on 16 vCPUs (AMD EPYC, Intel Xeon).", "melt and quench of the insulator on the channel with PET-MAD, 10 runs (254 atoms): 724 to 1,937 s each on 16 vCPUs (AMD EPYC, Intel Xeon).", "r²SCAN relaxation of the stack in our DFT code, 10 runs (254 atoms): 180 to 504 s each on 16 vCPUs (AMD EPYC)."]}